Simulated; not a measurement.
{"formula": "Sc2V2O7", "space_group": "Fd-3m", "property": "electronic permittivity and Born charges", "method": {"name": "HSE06 perturbation theory, with the ions held, on the structure from r²SCAN+U (U = 1 eV on V), in its magnetic order", "program": "dft", "known_error": "In our tests of HSE06 on 15 magnetic insulators, beside four in which it gave no value or didn't finish, the electronic permittivity was typically 6% from the measured one, and no crystal's mean error was much over 10%, except in two compounds of Eu, whose values were 20 and 51% too high."}, "notes": ["The indices and the reflectance, at normal incidence, hold well below the gap and above the vibrations, and the polarisability is by Clausius and Mossotti's relation.", "Tensors have x along a and y in the plane of a and b, and a Born tensor is that of the atom at its site's listed position, with a row for each direction of the field. An element's sites are numbered in the structure's order.", "The remaining notes are on the crystal's structure and ground state.", "r²SCAN+U can choose the wrong magnetic order, or give one to a crystal that really has none.", "A U can give moments to a compound with one d electron that really has none, as it does the metal SrVO₃, and VO₂, whose ions really pair."], "caution": "Some of these results are doubtful; see the notes after them.", "structure": {"origin_choice": 2, "cell": {"a": 9.694}, "sites": [["Sc", "16c", 0, 0, 0], ["V", "16d", 0.5, 0.5, 0.5], ["O", "8a", 0.125, 0.125, 0.125], ["O", "48f", 0.4128, 0.125, 0.125]], "relaxed_in": "r²SCAN+U (U = 1 eV on V)", "starting_structure": "a calculated one from the Alexandria database"}, "values": {"electronic_permittivity": 5.81, "refractive_index": 2.41, "principal_refractive_indices": [2.411, 2.411, 2.411], "birefringence": 0.0, "reflectance_below_the_gap": 0.171, "electronic_polarisability_Å3_per_formula_unit": 16.7, "electronic_permittivity_tensor": [[5.81, 0, 0], [0, 5.81, 0], [0, 0, 5.81]], "born_charges_e": [{"site": "Sc", "mean": 3.99, "tensor": [[3.99, 0.01, 0.01], [0.01, 3.99, 0.01], [0.01, 0.01, 3.99]]}, {"site": "V", "mean": 6.37, "tensor": [[6.37, -0.38, -0.38], [-0.38, 6.37, -0.38], [-0.38, -0.38, 6.37]]}, {"site": "O1", "mean": -2.67}, {"site": "O2", "mean": -3.01, "tensor": [[-2.31, 0, 0], [0, -3.35, -1.35], [0, -1.35, -3.35]]}]}, "ground_state": {"method": "r²SCAN+U", "program": "dft", "energy_above_hull_meV_per_atom": 56, "magnetic_order": "ferromagnetic"}, "notes_on_the_results": {"notes": ["Where the gap without exact exchange is narrow or closed, as it is here, HSE06's electronic permittivity can be far off.", "The structure's stability wasn't tested in HSE06. In r²SCAN+U a vibration at Γ is imaginary, at 77i cm⁻¹.", "The remaining notes are on the crystal's structure and ground state.", "Another structure of this formula, one from the Materials Project in space group C2/m, lies 38 meV per atom below the crystal.", "The gap depends on the magnetic order: on the k-points of the final runs in r²SCAN+U, an order with opposed spins at +5.1 meV per V has a gap about 0.4 eV wider than the given order's."]}, "run_times": {"this_property": ["HSE06 single point (22 atoms, 4×4×4 k-mesh, spin-polarised): 1.8 min on 16 vCPUs (AMD EPYC).", "HSE06 DFPT permittivity and Born charges with their ground state (22 atoms, 4×4×4 k-mesh, further k-points of its own for the field's response, spin-polarised): 4.3 min on 32 vCPUs (AMD EPYC).", "Together these used 2.8 vCPU-hours."]}}